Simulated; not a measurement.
{"series": "on bare InP(110): MMe₃ dissociates at its bond to Me", "what_changes": "the central atom M", "about": "These values are gathered from the members' own records, and the series may have further members that aren't given here. A pair of members is compared in the methods that have both. The methods disagree on it if two put it in opposite orders, each by more than any stated margin, and it's otherwise too close to tell if one is within that margin. Signs are counted likewise. A percentage is null where the mean size is within the margin. Agreement between methods doesn't show that they're right.", "quantities": [{"quantity": "the adsorption energy, in eV", "methods_and_checks": ["Plane-wave PAW DFT on slabs in the DFT code, with no zero-point terms. A learned potential proposed the structures, r²SCAN+rVV10 converged them, and any other method is a single point on those. This sort of step missed our check against measurements. Against 2 measured activation energies of water's and methanol's sticking on Si(001), with zero-point terms added, r²SCAN+rVV10 was off by 0.45 eV on average (123% of their mean size), and too low in each. On the same structures the error was 0.27 eV (74%) in HSE06-D3(BJ), 0.33 eV (92%) in rev-vdW-DF2, 0.15 eV (40%) in RPBE. An apparent activation energy of sticking is only a rough measure of the saddle's energy from the gas. No precursor was checked. RPBE has no dispersion term, so can put a state that dispersion binds, as it does a large adsorbed molecule, far too high. The methods' agreement is therefore also counted without it."], "members": [{"member": "Al (monomer)", "r²SCAN+rVV10": -1.45, "HSE06-D3(BJ)": -1.58, "rev-vdW-DF2": -1.19, "RPBE": -0.22, "ωB97M-V": -1.39}, {"member": "In", "note": "Its own record lists a doubt. A deeper minimum, in which a bond had already parted, isn't counted.", "r²SCAN+rVV10": -1.42, "HSE06-D3(BJ)": -1.53, "rev-vdW-DF2": -1.12, "RPBE": -0.11, "ωB97M-V": -1.35}], "agreement": {"margin": 0.03, "all methods but RPBE": {"on_each_member's_sign": {"agree": 2, "disagree": 0}, "on_each_pair's_order": {"agree": 0, "disagree": 0, "too_close_to_tell": 1}}, "all methods": {"on_each_member's_sign": {"agree": 2, "disagree": 0}, "on_each_pair's_order": {"agree": 0, "disagree": 0, "too_close_to_tell": 1}}, "HSE06-D3(BJ) against r²SCAN+rVV10": {"on_each_member's_sign": {"agree": 2, "disagree": 0}, "on_each_pair's_order": {"agree": 0, "disagree": 0, "too_close_to_tell": 1}, "mean_difference": -0.12, "mean_absolute_difference_as_percent_of_the_mean_size": 8.4, "mean_absolute_difference_in_changes_between_members_as_percent_of_their_mean_size": 66.7}, "rev-vdW-DF2 against r²SCAN+rVV10": {"on_each_member's_sign": {"agree": 2, "disagree": 0}, "on_each_pair's_order": {"agree": 0, "disagree": 0, "too_close_to_tell": 1}, "mean_difference": 0.28, "mean_absolute_difference_as_percent_of_the_mean_size": 19.5, "mean_absolute_difference_in_changes_between_members_as_percent_of_their_mean_size": 133.3}, "ωB97M-V against r²SCAN+rVV10": {"on_each_member's_sign": {"agree": 2, "disagree": 0}, "on_each_pair's_order": {"agree": 0, "disagree": 0, "too_close_to_tell": 1}, "mean_difference": 0.065, "mean_absolute_difference_as_percent_of_the_mean_size": 4.5, "mean_absolute_difference_in_changes_between_members_as_percent_of_their_mean_size": 33.3}, "RPBE against r²SCAN+rVV10": {"on_each_member's_sign": {"agree": 2, "disagree": 0}, "on_each_pair's_order": {"agree": 0, "disagree": 0, "too_close_to_tell": 1}, "mean_difference": 1.27, "mean_absolute_difference_as_percent_of_the_mean_size": 88.5, "mean_absolute_difference_in_changes_between_members_as_percent_of_their_mean_size": 266.7}}}]}